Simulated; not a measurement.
{"formula": "La3Ni4P4O2", "space_group": "I4/mmm", "property": "Bader charges", "method": {"name": "r²SCAN, with Bader's analysis of the density", "program": "our DFT code", "known_error": "In our tests on over 100 crystals, our DFT code's and VASP's mean charges of an element differed by 0.01 e in the median, and by about 0.3 e at most, in perchlorates, where our DFT code's match a calculation with all the electrons."}, "notes": ["Sites are numbered by element in the order of the structure's list, and are given only where an element's atoms differ by 0.05 e or more.", "A Bader charge is not an oxidation state: in a salt it's usually smaller, and in an alloy it also counts how the atoms share the space.", "Our own script averages the atoms' charges, and gives any maximum of the density on a bond between two like atoms of a non-metal or metalloid to those atoms.", "Electrons between the atoms, as in an electride, count as an atom's unless the density has a maximum there."], "structure": {"cell": {"a": 3.963, "c": 27.062}, "sites": [["La", "2a", 0, 0, 0], ["La", "4e", 0, 0, 0.297], ["Ni", "8g", 0, 0.5, 0.0951], ["P", "4e", 0, 0, 0.1338], ["P", "4e", 0, 0, 0.4451], ["O", "4d", 0, 0.5, 0.25]], "relaxed_in": "r²SCAN", "starting_structure": "a calculated one from the Open Quantum Materials Database"}, "values": {"mean_charges_e": {"La": 1.85, "Ni": 0.07, "P": -0.79, "O": -1.34}, "charges_of_unlike_sites_e": {"La1": 1.54, "La2": 2.0}, "mean_basin_volumes_Å3": {"La": 19.7, "Ni": 12.1, "P": 19.7, "O": 13.0}}, "ground_state": {"method": "r²SCAN", "program": "our DFT code", "energy_above_hull_meV_per_atom": 11, "magnetic_order": "none"}, "run_times": {"this_property": ["Our DFT code, r²SCAN single point with Bader charges (13 atoms, 484 k-points): 39 s on 4 vCPUs (AMD EPYC)."]}}